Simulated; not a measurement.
{"step": "ring-C5* → CCCCC*", "abbreviations": {"ring-C5": "a ring of bare carbon atoms, C5"}, "face": "Rh(111)", "about": "Part of a survey of atoms and small clusters of C, B, Si and P, some with N or O, which a precursor or co-reactant might leave in the thermal atomic layer deposition of Rh on itself. The slab was cut from the crystal at rev-vdW-DF2's lattice (a = 3.811 Å), and is 6.6 Å thick, with its lowest 50% of atoms held. In rev-vdW-DF2's tests of this slab with Cl, CO and an adatom, a finer k-mesh than the energies' moved an energy of adsorption by up to 0.01 eV (0.6%), a wider cell (where the site was the same) by 0.04 eV (2.1%), and more held layers by 0.06 eV (3.0%), where the percentages are of those energies' mean size. The clean slab has no moment in rev-vdW-DF2, but r²SCAN+rVV10 has a magnetic state that is 3 meV an atom lower, which isn't used.", "method": "Plane-wave PAW DFT in our DFT code. rev-vdW-DF2 made the structures and vibrations, from starts that learned potentials proposed, and r²SCAN+rVV10, optB88-vdW and RPBE are single points on those structures. optB88-vdW is close kin to rev-vdW-DF2, so their agreement shows little, and RPBE has no dispersion, so it binds large fragments too weakly. A star marks what is adsorbed. Each fragment is alone in its cell on a clean face, where a film that grows is crowded and rough. Energies are electronic, with no zero-point energy unless they say so. The slab is Rh64, with its lowest 32 atoms held, in a cell of 1.01 nm² by 22.5 Å, with a dipole correction. Its k-mesh is 2×2 shifted for structures and 3×3 shifted for energies, which are extrapolated from a Gaussian smearing of 0.2 eV. Each energy had a search for lower electronic states. rev-vdW-DF2's also tested for a magnet, and the other methods have spin only where it found one. Wavenumbers are with the slab held still, so by the reduced mass the stretch of a bond to one of its atoms is too low, by up to about half where that atom is much the lighter. Reactants and products are each at their lowest found, and apart, from runs that aren't among those timed here. Atoms count as bonded within 1.22 times the sum of their covalent radii plus 0.1 Å, and hollows of different stacking aren't told apart.", "search": "The learned potential PET-MAD began 18 scans and 40 guesses with the bonds half made, and refined the lowest, which it also tried at 24 other places. Another learned potential climbed from 32 copies of the lowest tops. DFT tried 3 of the lowest paths, and a lower one may exist. Moves between sites and conformers are taken to be faster than the step. One calculator jumped between all these structures, which is the likely cause of any warning on its trajectory's energy.", "known_errors": ["Against 15 barriers of small molecules on Ru, Rh, Ir and NiAl, derived from measurements (three are those of functionals that match molecular beams, one of them RPBE), the mean absolute error was 0.41 eV (46% of the mean size) in rev-vdW-DF2, 0.50 (55%) in r²SCAN+rVV10, 0.35 (39%) in optB88-vdW and 0.16 (18%) in RPBE. On average rev-vdW-DF2 put the 7 from the gas 0.56 eV (77%) too low, the 5 splittings on the surface 0.29 eV (31%) too low and the 3 recombinations 0.28 eV (22%) too high. In rev-vdW-DF2, 29 differences between them of over 0.2 eV (0.87 on average) were 58% off, and 86% had the right sign. So rev-vdW-DF2 missed our pass mark (0.2 eV and 25%, with differences under 50% off and 85% right in sign). RPBE met it. Trends between faces are barely tested. No measured case had a halogen, a precursor or a large ligand, or was on Mo or a silicide.", "No measured case had B, Si, P, a bare cluster or a C–C scission, and the error in an energy of formation grows with each atom.", "A random 162 steps were searched again on PET-MAD alone, about three times as hard and from another seed. In rev-vdW-DF2 its top was over 0.1 eV lower (about 14% of a typical barrier) in 24, and that much higher in 11. Only 10 of the lower ones were converged saddles that lead to the products, and those were at most 0.5 eV lower.", "As a test of the program alone, VASP made r²SCAN+rVV10 single points on the same structures for 1099 steps of smaller fragments without spin. Its barriers differed from our DFT code's by a mean 0.004 eV (0.6% of their mean size), and by at most 0.03."], "outcome": "The top is a saddle that was converged on DFT's forces, with a negative curvature along its mode. DFT relaxations from its two sides gave the structures before and after it. Those could stop at 0.05 eV/Å, so either may be a shelf and no true minimum.", "top_above_the_reactants_eV": {"rev-vdW-DF2": 0.28, "r²SCAN+rVV10": 0.28, "optB88-vdW": 0.25, "RPBE": 0.29, "range": "0.04 eV, 15% of their mean size (0.03 eV without RPBE)"}, "reaction_energy_eV": {"rev-vdW-DF2": -1.61, "r²SCAN+rVV10": -1.76, "optB88-vdW": -1.7, "RPBE": -1.62, "range": "0.15 eV, 9% of their mean size (0.15 eV without RPBE)", "signs": "agree"}, "rates": {"about": "By transition-state theory, at kT/h over the highest in free energy of the top and the two sides, with no tunnelling, diffusion or count of equivalent paths. Where two fragments meet, a constant is per site, and is to be multiplied by both coverages. The adsorbate's atoms vibrate harmonically on a rigid slab, with imaginary modes and those under 50 cm⁻¹ raised to that, which understates the entropy of what is loosely bound.", "°C": [200, 300, 400], "forward": {"rev-vdW-DF2_zero_point_change_to_the_top_eV": -0.04, "rev-vdW-DF2_prefactor_over_the_top_at_300_°C_per_s": "1.1e+13", "log10_rate_constant_per_s": {"rev-vdW-DF2": [10.4, 10.9, 11.3], "r²SCAN+rVV10": [10.5, 11.0, 11.3], "optB88-vdW": [10.7, 11.2, 11.5], "RPBE": [10.3, 10.8, 11.2], "range": [0.4, 0.4, 0.3], "range_without_RPBE": [0.3, 0.3, 0.2]}}, "backward": {"rev-vdW-DF2_zero_point_change_to_the_top_eV": 0.01, "rev-vdW-DF2_prefactor_over_the_top_at_300_°C_per_s": "7.7e+11", "log10_rate_constant_per_s": {"rev-vdW-DF2": [-8.3, -4.8, -2.4], "r²SCAN+rVV10": [-9.8, -6.1, -3.4], "optB88-vdW": [-9.0, -5.4, -2.9], "RPBE": [-8.6, -5.0, -2.6], "range": [1.5, 1.3, 1.0], "range_without_RPBE": [1.5, 1.3, 1.0]}}}, "in_rev-vdW-DF2": {"apart": {"ring-C5*": "C to 2 Rh (×5)", "CCCCC*": "C to 3 Rh (×2); C to 1 Rh (×3)"}, "along_the_path": {"before": {"eV_against_the_top_on_the_structures_mesh": -0.28, "parting_C1–C5_Å": 1.54, "bonded": "C to 2 Rh (×5)"}, "top": {"eV_against_the_top_on_the_structures_mesh": 0.0, "parting_C1–C5_Å": 2.04, "bonded": "C to 2 Rh (×5)"}, "after": {"eV_against_the_top_on_the_structures_mesh": -1.4, "parting_C1–C5_Å": 4.0, "bonded": "C to 3 Rh (×2); C to 2 Rh (×3)"}}, "at_the_top": {"bonds_to_the_slab_Å": {"C1–Rh(s)": [2.01, 2.12], "C2–Rh(s)": [2.04, 2.15], "C3–Rh(s)": [2.01, 2.17], "C4–Rh(s)": [2.03, 2.15], "C5–Rh(s)": [2.01, 2.11]}, "own_bonds_Å": {"C1–C2": 1.44, "C2–C3": 1.45, "C3–C4": 1.46, "C4–C5": 1.44}, "bader_charge_e": -1.02, "bader_charges_e": {"C1": -0.26, "C2": -0.17, "C3": -0.15, "C4": -0.17, "C5": -0.26}, "work_function_eV": {"clean": 5.43, "with_it": 5.59}, "d_band_centre_of_the_bonded_atoms_when_clean_eV": -1.77, "largest_move_of_a_slab_atom_Å": 0.16, "wavenumbers_cm-1": "342i 179 257 301 439 444 482 500 547 651 742 947 963 1054 1091", "structure_Å": "C1 0.00 0.00 1.52; C2 1.43 -0.18 1.59; C3 2.25 1.02 1.58; C4 1.44 2.23 1.58; C5 0.01 2.04 1.51; Rh(s) -0.60 -1.32 0.13; Rh(s) 0.89 1.02 -0.11; Rh(s) 2.20 -1.37 0.12; Rh(s) 3.64 1.01 0.13; Rh(s) 2.19 3.44 0.12; Rh(s) -0.58 3.38 0.13"}}, "run_times": ["a search for a fragment's poses with the learned potential PET-MAD (69 atoms): 337 s on 16 vCPUs (AMD EPYC).", "a search for a step's saddles with the learned potential PET-MAD (69 atoms): 840 s on 16 vCPUs (Intel Xeon).", "rev-vdW-DF2 search for a saddle and its ends in our DFT code, with the learned potential PET-MAD choosing the steps, 2 runs (69 atoms): 460 to 566 s each on 16 vCPUs (AMD EPYC).", "rev-vdW-DF2 relaxation of a slab in our DFT code (64 atoms): 27 s on 16 vCPUs (AMD EPYC).", "rev-vdW-DF2 single point on a slab in our DFT code, with a search for lower electronic states, 3 runs (64 to 69 atoms): 21 to 254 s each on 16 vCPUs (AMD EPYC).", "r²SCAN+rVV10 single point on a slab in our DFT code, with a search for lower electronic states, 2 runs (64 to 69 atoms): 103 to 161 s each on 16 vCPUs (AMD EPYC).", "optB88-vdW single point on a slab in our DFT code, with a search for lower electronic states, 2 runs (64 to 69 atoms): 43 to 159 s each on 16 vCPUs (AMD EPYC, Intel Xeon).", "RPBE single point on a slab in our DFT code, with a search for lower electronic states, 2 runs (64 to 69 atoms): 26 to 34 s each on 16 vCPUs (AMD EPYC).", "searches for saddles and their ends with a learned potential, and not DFT (69 atoms): 18 s on one shared H100.", "rev-vdW-DF2 force constants of an adsorbate by finite differences in our DFT code (69 atoms): 460 s on 16 vCPUs (AMD EPYC)."]}